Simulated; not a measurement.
{"formula": "HgIn4Se3", "space_group": "Pmn2_1", "property": "relaxed structure and formation energy", "method": {"name": "r²SCAN+rVV10", "program": "our DFT code", "known_error": "On compounds with a large volume per atom in our tests, it missed measured formation enthalpies by 0.06 eV per atom and volumes by 1.7% on average. Its competing phases and elements may have used any of our builds. Put on one zero, their energies agreed within 0.13 meV per atom in nine of ten, but about one magnetic run in fifty ended in another state."}, "notes": ["The values with spin–orbit coupling rest on a further run, with no atom moved. All the others leave it out. In our tests on six compounds, our DFT code and VASP differed by 0.01 eV per atom on average in the coupling's effect on the formation energy.", "The hull is built from a list of measured and predicted phases of these elements, in the same method. Most of those were relaxed by a learned potential and then loosely by DFT, which in a few left the potential's cell as it was.", "A label such as In1 counts that element's sites, in the structure's order.", "The formation energy is relative to solid Hg, fcc In and trigonal Se.", "Our list of phases has no other structure of this formula, so none was compared."], "caution": "Some of these results are doubtful; see the notes after them.", "values": {"formation_energy_eV_per_atom": -0.373, "energy_above_hull_meV_per_atom": 124, "cohesive_energy_eV_per_atom": 2.8, "band_gap_eV": 0.0, "states_at_fermi_level_per_eV_per_atom": 0.013, "unenhanced_sommerfeld_coefficient_mJ_per_K2_per_mol_of_atoms": 0.03, "density_g_per_cm3": 5.78, "volume_Å3_per_atom": 32.23, "magnetic_order": "none", "formation_energy_with_spin_orbit_eV_per_atom": -0.384, "band_gap_with_spin_orbit_eV": 0.0, "states_at_fermi_level_with_spin_orbit_per_eV_per_atom": 0.009, "dimensions_of_bonding": 3, "is_polar": true, "nearest_neighbours_Å": {"Hg–In": 2.67, "In–Se": 2.7}, "neighbours": {"Hg": "4 In (1 at 2.67, 2 at 2.70 and 1 at 2.80 Å)", "In1": "1 Hg at 2.80 Å and 3 Se (2 at 2.98 and 1 at 3.08 Å) [InSe₃, with angles of 102 and 114°]", "In2": "1 Hg at 2.67 Å and 3 Se at 2.72 Å [InSe₃, with angles of 105 and 112°]", "In3": "3 Se (2 at 2.70 and 1 at 2.76 Å) and 1 Hg at 2.70 Å [InSe₃, with angles of 102 and 104°]", "Se1": "4 In (2 at 2.70, 1 at 2.72 and 1 at 3.08 Å)", "Se2": "4 In at 2.70 to 2.98 Å"}, "lowest_mixture_of_other_formulas": [{"formula": "InSe", "space_group": "R3m", "share_of_atoms": 0.75, "formation_energy_eV_per_atom": -0.654, "structure_is_from": "the Materials Project"}, {"formula": "HgIn", "space_group": "R-3m", "share_of_atoms": 0.25, "formation_energy_eV_per_atom": -0.027, "structure_is_from": "the Materials Project"}], "energy_above_that_mixture_meV_per_atom": 124}, "structure": {"cell": {"a": 9.119, "b": 8.086, "c": 6.993}, "sites": [["Hg", "2a", 0, 0.1376, 0], ["In", "2a", 0, 0.1514, 0.3995], ["In", "2a", 0, 0.8123, 0.9305], ["In", "4b", 0.2366, 0.3299, 0.9349], ["Se", "2a", 0, 0.7909, 0.5424], ["Se", "4b", 0.2468, 0.6503, 0.0407]], "relaxed_in": "r²SCAN+rVV10", "before_relaxation": {"source": "a calculated one from the Alexandria database", "space_group": "Pmn2_1", "cell": {"a": 9.331, "b": 8.196, "c": 7.212}, "sites": [["Hg", "2a", 0, 0.1472, 0], ["In", "2a", 0, 0.1527, 0.4017], ["In", "2a", 0, 0.8165, 0.9317], ["In", "4b", 0.2418, 0.3346, 0.9354], ["Se", "2a", 0, 0.7968, 0.5469], ["Se", "4b", 0.2464, 0.6554, 0.0447]]}}, "notes_on_the_results": {"notes": ["DFT reaches this structure both by itself and after a learned potential has taken the relaxation's first steps. No distortion of lower symmetry was looked for, except any that an order of spins or orbitals brings, so the crystal may be unstable against one.", "The states at the Fermi level are averaged over about 0.1 eV. The mesh of k-points doesn't resolve so few, so they and the Sommerfeld coefficient are only rough.", "In a separate calculation of its elastic constants at 0 K, a strain lowered the structure's energy, so it came out mechanically unstable. These values are for it undistorted.", "Through its 3 Se, each In shares corners with 9 In (In–Se–In 105 to 126°). That count leaves out Hg.", "No moments survive from a start with parallel spins.", "It has no gap, as the valence and conduction bands overlap, by at least 0.06 eV.", "With spin–orbit coupling any gap is at most 0.04 eV.", "Its bands, in r²SCAN+rVV10, touch or overlap only slightly, and that functional can close a real gap."]}, "run_times": {"relaxation_and_ground_state": ["The learned potential PET-MAD, first guess at the structure, which DFT may not use (16 atoms): 17 s on 4 vCPUs (AMD EPYC).", "Our DFT code, r²SCAN+rVV10 single point, 3 runs (16 atoms): from 41 s (72 k-points, light settings) to 61 s (24 k-points, spin-polarised) on 4 vCPUs (AMD EPYC), summing to 2.6 min.", "Our DFT code, r²SCAN+rVV10 single point, 2 runs (16 atoms): 22 s (72 k-points, spin-polarised, light settings) and 25 s (180 k-points) on 16 vCPUs (AMD EPYC).", "Our DFT code, r²SCAN+rVV10 relaxation, 3 runs (16 atoms): from 20 s (72 k-points, 2 steps) to 52 s (72 k-points, 8 steps) on 16 vCPUs (AMD EPYC), summing to 98 s.", "Our DFT code, r²SCAN+rVV10 single point with band energies, 2 runs (16 atoms, 96 k-points): 15 s (bands at 8 k-points) and 63 s (bands at 114 k-points) on 16 vCPUs (AMD EPYC).", "Our DFT code, r²SCAN+rVV10 single point with density of states (16 atoms, 54 k-points, 432-point k-mesh for the density of states): 36 s on 16 vCPUs (AMD EPYC).", "Our DFT code, r²SCAN+rVV10+SOC single point with density of states (16 atoms, 54 k-points, 432-point k-mesh for the density of states): 19 min on 16 vCPUs (Intel Xeon).", "Our DFT code, r²SCAN+rVV10+SOC single point with band energies (16 atoms, 54 k-points, bands at 14 k-points): 68 s on 16 vCPUs (AMD EPYC).", "Together these used 6.6 vCPU-hours."]}}